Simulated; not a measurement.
{"formula": "Ba2CmMoO6", "space_group": "P-1", "property": "orbital make-up of the electronic states", "method": {"name": "r²SCAN+U (U = 2.7 eV on Mo), with Löwdin's projections of the states", "program": "our DFT code", "known_error": "In our tests on eleven compounds of Cr to Ni, VASP's U, which acts on other orbitals than our DFT code's, gave the d states 1 to 9 points more of the valence edge, in one made the lowest empty state another band's, and moved the d states' centre up by up to 0.4 eV and the anion's p down by up to 0.6 in the five where those were compared, while another choice of orbitals often changes a share by 10 to 60% of itself."}, "notes": ["Our DFT code projects the states on free atoms' orbitals, made orthogonal by Löwdin's method, and our own script averages over energy, so counts and shares are approximate.", "A shell's centre is the mean energy of the middle 80% of its filled states, over all its element's atoms, and its marks are the means around their 10% and 90% points. Its count includes its share of the bonds, so a formally empty shell has one too.", "What a shell has below the lowest energy that is counted, as in the 2s bands of N, O and F, is left out, so its count can be short.", "Energies are from the valence-band top, and states are counted down to −12 eV, or −17 for Ba 5p. A shell may have gaps between its marks, so its centre is a mean and needn't be a level. Weight in a distant band can pull a mark far out, and the centre too.", "The U lowers the filled states of the shell that it acts on and raises the empty ones, so these figures depend on its size.", "In reality the 5f states of Cm are much changed by spin–orbit coupling and by correlation, which are left out, so their figures are only a rough guide.", "The shares of the highest filled and the lowest empty state are means over any states that are degenerate with them. Those within 0.3 eV can differ, since a flatter band nearby can outweigh that state.", "The rest of the states lies in shells that aren't named, such as most elements' outer s, or in no orbital, as between the atoms. Most metals' empty p shells aren't projected on, so their neighbours' counts and shares take in part of that weight.", "The empty d shell of Ba is projected on for the shares, and not for the counts.", "The d shells of Ba and Cm are wide enough to take in part of the neighbours' states, so their weight in the filled states can be too high.", "These states are calculated without spin–orbit coupling, which would split Ba 5p.", "The remaining notes are on the crystal's structure and ground state.", "Nearly all the compounds of Cm from which the hull is built are copies of like elements' compounds, so a missing competing phase is likelier than usual.", "The gap in r²SCAN+U may be too narrow, but a U on Mo or W can also open a gap in a crystal that is really a metal.", "r²SCAN+U can choose the wrong magnetic order, or give one to a crystal that really has none.", "With a U, an order of the d orbitals can distort a crystal far more than it really does."], "caution": "The crystal's structure or ground state is in some doubt; see the notes after the results.", "structure": {"cell": {"a": 5.973, "b": 5.991, "c": 6.013, "alpha": 119.08, "beta": 119.24, "gamma": 91.11}, "sites": [["Ba", "2i", 0.2484, 0.7448, 0.4954], ["Cm", "1a", 0, 0, 0], ["Mo", "1e", 0.5, 0.5, 0], ["O", "2i", 0.2293, 0.6964, 0.0035], ["O", "2i", 0.2756, 0.2827, 0.532], ["O", "2i", 0.3014, 0.2261, 0.9771]], "relaxed_in": "r²SCAN+U (U = 2.7 eV on Mo)", "starting_structure": "a calculated one, made by putting other elements into a structure from the Materials Project or the Crystallography Open Database, with its cell estimated from like compounds, by learned potentials and a fit to DFT's volumes"}, "values": {"filled_shells": {"Ba 5p": {"electrons_per_atom": 5.9, "centre_eV": -12.58, "lower_mark_eV": -12.8, "upper_mark_eV": -11.8}, "Cm 6d": {"electrons_per_atom": 1.3, "centre_eV": -4.04, "lower_mark_eV": -5.8, "upper_mark_eV": -2.6}, "Cm 5f": {"electrons_per_atom": 7.1, "centre_eV": -1.68, "lower_mark_eV": -3.3, "upper_mark_eV": -0.9}, "Mo 4d": {"electrons_per_atom": 3.5, "centre_eV": -4.91, "lower_mark_eV": -6.1, "upper_mark_eV": -0.8}, "O 2p": {"electrons_per_atom": 5.0, "centre_eV": -3.61, "lower_mark_eV": -5.5, "upper_mark_eV": -2.0}}, "shares_within_0.3_eV_of_the_valence_band_top_percent": {"Mo 4d": 46, "O 2p": 45, "Ba 5d": 4, "Cm 5f": 2, "Cm 6d": 1, "the rest": 3}, "shares_within_0.3_eV_of_the_conduction_band_bottom_percent": {"Mo 4d": 64, "O 2p": 16, "Cm 6d": 11, "Ba 5d": 5, "Cm 5f": 1, "the rest": 3}, "shares_of_the_highest_filled_state_percent": {"O 2p": 47, "Mo 4d": 46, "Ba 5d": 3, "Cm 5f": 1, "Cm 6d": 1, "the rest": 2}, "shares_of_the_lowest_empty_state_percent": {"Mo 4d": 68, "Cm 6d": 13, "O 2p": 10, "Ba 5d": 6, "the rest": 2}}, "ground_state": {"method": "r²SCAN+U", "program": "our DFT code", "energy_above_hull_meV_per_atom": 0, "magnetic_order": "antiferromagnetic"}, "notes_on_the_results": {"notes": ["The highest energy at which Ba 5p holds most of the states is −12.34 eV, and the next band begins 5.60 eV above that.", "The remaining notes are on the crystal's structure and ground state.", "The crystal's relaxation began in space group I4/m with 10 atoms in the primitive cell, and didn't keep that symmetry.", "The electrons with a U may settle in several states, and this is the lowest that a search found in this cell."]}, "run_times": {"this_property": ["Our DFT code, r²SCAN+U single point with density of states, 2 runs (20 atoms, 100 k-points, 567-point k-mesh for the density of states, spin-polarised): 5.1 to 9.3 min each on 16 vCPUs (Intel Xeon).", "Of these, the runs added for the analysis of the shells (methods run: r²SCAN+U) used 2.5 vCPU-hours.", "Of these, the runs added for the analysis of the band edges (methods run: r²SCAN+U) used 81 vCPU-minutes.", "A calculation may also rest on runs that weren't added for it."]}}